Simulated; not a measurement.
{"formula": "In2SnSe3", "space_group": "P2_1/m", "property": "band gap under pressure", "method": {"name": "r²SCAN+rVV10, from cells of slightly less and more volume with the shape and atoms relaxed, at 0 K", "program": "dft", "known_error": "In our tests of r²SCAN on nine mostly stiff crystals without moments, the gap's dE/d ln V was on average 1.0 eV from the measured one and its dE/dP 7 meV per GPa, though a soft crystal's error per GPa can be many times that."}, "notes": ["Its molecules, chains or layers are only weakly bound to one another, so the modulus, and any slope per GPa, is rough.", "The slopes leave out spin–orbit coupling, which can change them."], "caution": "The crystal's structure or ground state is in some doubt; see the notes after the results.", "structure": {"cell": {"a": 6.539, "b": 4.17, "c": 12.653, "beta": 95.7}, "sites": [["In", "2e", 0.0118, 0.25, 0.3613], ["In", "2e", 0.0562, 0.25, 0.1235], ["Sn", "2e", 0.4267, 0.25, 0.6635], ["Se", "2e", 0.1787, 0.25, 0.917], ["Se", "2e", 0.4381, 0.25, 0.2037], ["Se", "2e", 0.755, 0.25, 0.5395]], "relaxed_in": "r²SCAN+rVV10", "starting_structure": "a calculated one from the Alexandria database"}, "values": {"gap_slope_with_pressure_meV_per_GPa": -99.5, "gap_slope_with_log_volume_eV": 2.5, "least_direct_gap_slope_with_log_volume_eV": 3.56, "hydrostatic_bulk_modulus_GPa": 25.1}, "ground_state": {"method": "r²SCAN+rVV10", "program": "dft", "energy_above_hull_meV_per_atom": 121, "band_gap_eV": 0.55, "band_gap_with_spin_orbit_eV": 0.53, "magnetic_order": "none"}, "notes_on_the_results": {"notes": ["With 2% less and more volume (steps of 0.02 in ln V), and the shape and atoms relaxed, the pressure changes by +0.55 and −0.45 GPa, which is a bulk modulus of 25.1 GPa. Each 1% of volume changes a by 0.37%, b by 0.21% and c by 0.46%, and the angles too.", "The r²SCAN+rVV10 gap changes by −53 meV when squeezed and by +47 meV when stretched, so dE/d ln V is 2.50 eV and dE/dP is −99.5 meV per GPa.", "The least direct gap changes by −71 meV when squeezed and by +72 meV when stretched, so its dE/d ln V is 3.56 eV and its dE/dP is −141.8 meV per GPa.", "The remaining notes are on the crystal's structure and ground state.", "At its size, the gap in r²SCAN+rVV10 is typically 20 to 40% too narrow, by our tests, and can be under half the real one."]}, "run_times": {"this_property": ["r²SCAN+rVV10 relaxation in a fixed cell, 9 runs (12 atoms, 135 k-points): from 23 s (8 steps) to 70 s (9 steps) on 16 vCPUs, summing to 6.2 min.", "r²SCAN+rVV10 single point with band energies, 3 runs (12 atoms, 72 k-points, bands at 50 k-points): 12 to 14 s each on 16 vCPUs (Intel Xeon), summing to 39 s.", "Together these used 1.8 vCPU-hours."]}}